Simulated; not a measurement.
{"material": "amorphous SiO₂/largely crystalline HfO₂ with an oxide layer of 50% Ba and 50% W", "family": "dipole layers between amorphous silica and largely crystalline hafnia", "design": {"dopant": "Ba", "codopant": "W", "share": 50}, "added_cations_1e14_per_cm2": {"Ba": 3.63, "W": 3.63}, "method": "Learned potentials made this structure. NEP89 quenched the two films, and PET-MAD relaxed them, and then, with every mass set to 25 u, melted the middle of the stack at 5000 K, held it at 3200 K for 4.5 ps, cooled it to 1400 K in 9 ps and then to 100 K, and relaxed it. r²SCAN at 500 eV (PAW, Γ point, dipole correction) then relaxed it for up to 12 steps, towards 0.12 eV/Å. Atoms tagged 0 stayed where the potentials put them, and those tagged 2 moved as one body. The undoped stacks' and crystalline oxides' values were calculated beforehand in the DFT code, with the same PAW files. A threshold shift is the vacuum step of a blank, which is the same stack with a layer of HfO₂, less this stack's.", "check_against_measurements": "This method missed its check: for six elements, differences between mean shifts were 0.32 V off, where 0.25 was allowed and predicting no change gives 0.44. That supports a large change's direction, and not its size. The other quantities are unchecked. No measured shift was compared for Ba. No measured shift was compared for W.", "limits": "There is no silicon channel, gate metal or fixed charge, and the layer was put at the interface by hand. The potentials have no explicit long-range electrostatics. PET-MAD's energies favour large dipoles more than r²SCAN's do, so it probably exaggerates differences between layers. The slab's free faces can set its gap. The melt's height is fixed by an assumed volume for each oxide, which the added thickness mostly repeats.", "note": "This is one small glass. Its step scatters from glass to glass by 0.6 to 1.2 V, depending on the layer, so only the mean of many is a prediction. A state's shares are as the DFT code divides it among the atoms, and another division would give other shares.", "zero_of_the_shifts": "The blank only adds HfO₂ to HfO₂, which should shift nothing, yet its vacuum step lies 0.26 ± 0.05 V from that of the stack with no layer, for an unknown cause. So the zero of these shifts is unsure by about that much, and those from the blank were mostly more negative than the measured ones.", "threshold_shift_of_all_cells_V": {"mean": -0.804, "standard_error": 0.086, "cells": 128, "mean_from_the_stack_with_no_layer": -0.54}, "r2SCAN": {"vacuum_step_hafnia_less_silica_eV": -2.079, "slab_gap_eV": 2.359, "highest_filled_state_shares": {"O": 0.95, "Si": 0.05, "Hf": 0.0, "W": 0.0, "Ba": 0.0}, "lowest_empty_state_shares": {"O": 0.39, "Si": 0.0, "Hf": 0.06, "W": 0.55, "Ba": 0.0}, "threshold_shift_V": 0.651, "largest_force_left_eV_per_angstrom": 0.025, "dopants": {"Ba": {"effective_coordination_number": 5.46, "oxygen_bond_angstrom": 2.723, "share_of_its_oxygens_on_Si": 0.33, "share_of_its_oxygens_on_Hf": 0.28}, "W": {"effective_coordination_number": 4.32, "oxygen_bond_angstrom": 1.83, "share_of_its_oxygens_on_Si": 0.1, "share_of_its_oxygens_on_Hf": 0.55}}, "Si_O_Si_bridges": 46, "oxygens_on_one_Si": 5, "O_O_bonds": 0}, "structure_from_the_learned_potentials": {"cell_angstrom": [10.5, 10.5, 30.0], "elements": "O Si Si Si O O O Si O O O Si Si O Si O Si Si Si O Si O O Si O O O Si Si O O O O O Si O O Si O O Si O O O O Si O O Si O O O O Si O Si O O O Si Si O O Si O O O O O O O O O O O O O O O Hf O O O Hf O O O Hf O O Hf O Hf O O O O Hf O O O Hf O O Hf O O Hf Hf Hf O O O Hf O Hf O O O O O Hf Hf Hf Hf O O O Hf Hf O O Hf O O O Hf Hf Hf O Hf O O O W O O W O O O O O W Ba O O O O O O O O Ba W O Ba Ba", "tags": "001111000001101110010001101001100011101001111100110101001111100011011110122121111112121212212111211222211221211221212212121221111222122211212221111111111111111111111111", "positions_angstrom": [[3.377, 3.662, 5.813], [4.443, 4.417, 6.797], [6.984, 6.388, 8.982], [7.35, 2.702, 11.491], [6.608, 7.483, 11.992], [2.207, 6.401, 11.819], [4.053, 10.207, 8.262], [3.452, 9.07, 7.259], [10.32, 10.194, 5.627], [0.429, 7.787, 6.91], [9.6, 4.135, 7.124], [2.766, 9.381, 11.972], [4.322, 0.169, 9.764], [0.727, 4.237, 5.169], [1.841, 3.912, 14.811], [3.419, 1.546, 10.234], [0.665, 7.129, 11.374], [1.226, 7.245, 8.258], [0.24, 4.218, 8.243], [2.86, 4.418, 13.604], [5.361, 7.169, 6.741], [0.87, 9.965, 8.082], [9.397, 2.346, 5.136], [8.081, 7.895, 11.355], [0.748, 1.02, 10.035], [4.699, 8.564, 6.355], [8.093, 1.558, 10.638], [9.644, 3.925, 5.538], [10.428, 0.563, 8.757], [1.383, 8.59, 12.053], [8.921, 10.361, 9.09], [4.219, 6.012, 6.674], [7.773, 5.666, 7.769], [6.551, 6.678, 5.749], [1.901, 1.574, 11.018], [6.043, 3.11, 10.512], [0.069, 5.485, 11.384], [0.819, 9.331, 6.581], [1.566, 2.272, 14.528], [2.749, 7.837, 8.097], [1.814, 3.294, 6.016], [8.037, 7.174, 9.893], [1.111, 2.931, 11.593], [4.096, 8.894, 12.84], [8.72, 3.647, 11.768], [3.348, 5.454, 12.349], [6.019, 4.172, 6.404], [0.948, 5.666, 8.354], [7.659, 0.117, 10.122], [5.985, 0.19, 9.874], [9.992, 1.498, 7.503], [9.557, 7.633, 11.968], [1.41, 1.772, 5.606], [4.959, 4.187, 9.871], [2.364, 9.515, 6.131], [7.235, 5.285, 6.259], [4.577, 6.327, 13.065], [10.133, 3.631, 9.584], [0.734, 7.624, 9.783], [10.254, 3.944, 11.174], [5.366, 7.835, 13.042], [4.112, 3.984, 8.322], [5.928, 7.349, 8.269], [10.37, 1.303, 5.922], [5.986, 5.425, 9.785], [2.66, 10.248, 14.888], [1.483, 3.366, 7.614], [7.867, 9.529, 11.313], [3.545, 9.493, 10.552], [6.74, 2.096, 12.849], [3.916, 4.502, 11.118], [8.346, 4.826, 5.143], [1.707, 1.555, 21.223], [3.477, 5.35, 23.047], [10.476, 0.099, 23.044], [8.62, 1.261, 21.202], [6.976, 7.877, 22.856], [7.514, 1.629, 18.947], [2.321, 1.98, 18.696], [3.051, 8.51, 20.951], [6.841, 6.674, 19.086], [10.235, 0.86, 19.311], [6.581, 9.659, 19.564], [10.477, 3.876, 24.432], [3.528, 10.422, 20.024], [8.725, 2.582, 24.804], [8.783, 3.767, 20.643], [1.726, 1.213, 23.326], [3.557, 4.089, 19.925], [5.226, 7.835, 24.812], [3.477, 3.874, 24.429], [3.962, 7.746, 19.399], [5.228, 1.212, 23.326], [6.371, 4.333, 20.084], [1.752, 6.884, 21.152], [4.904, 1.91, 18.791], [3.475, 2.623, 22.843], [6.209, 2.847, 17.389], [5.326, 1.559, 21.277], [1.73, 5.022, 24.863], [3.476, 0.096, 23.04], [8.726, 6.468, 23.344], [1.726, 2.582, 24.797], [2.795, 5.947, 18.224], [2.075, 3.984, 18.277], [8.727, 10.279, 24.86], [10.477, 5.352, 23.051], [7.002, 7.877, 20.68], [10.475, 9.132, 24.439], [1.698, 10.489, 18.902], [0.798, 3.954, 19.827], [5.226, 2.581, 24.798], [10.469, 2.627, 22.845], [8.328, 5.258, 19.356], [5.227, 5.021, 24.862], [0.046, 7.674, 20.389], [10.467, 7.879, 22.857], [8.724, 7.836, 24.818], [8.669, 9.896, 17.668], [6.975, 2.625, 22.844], [1.202, 8.414, 18.486], [8.726, 1.215, 23.329], [7.019, 2.605, 20.774], [5.229, 6.464, 23.34], [6.978, 3.874, 24.432], [1.268, 9.393, 20.698], [5.344, 6.793, 21.237], [5.898, 3.182, 15.551], [5.057, 10.464, 18.339], [3.476, 9.13, 24.435], [6.978, 5.35, 23.048], [1.728, 10.277, 24.857], [10.43, 2.496, 20.729], [5.225, 10.277, 24.858], [1.724, 7.836, 24.81], [8.728, 5.023, 24.864], [4.818, 5.636, 19.385], [3.546, 2.143, 20.486], [6.977, 9.13, 24.438], [5.234, 4.613, 17.743], [1.727, 6.465, 23.34], [6.977, 0.097, 23.044], [3.474, 7.875, 22.855], [8.64, 6.646, 21.142], [9.41, 4.106, 16.1], [8.587, 5.632, 15.618], [10.294, 10.138, 14.518], [1.17, 0.558, 15.168], [0.344, 4.53, 14.818], [5.947, 0.712, 16.774], [8.898, 9.088, 20.358], [4.6, 7.551, 16.883], [9.791, 6.539, 18.858], [2.955, 7.696, 17.481], [7.658, 0.179, 14.375], [8.948, 2.52, 15.487], [2.286, 0.512, 12.249], [0.914, 0.426, 16.919], [2.585, 3.921, 16.229], [6.141, 8.294, 14.359], [8.04, 4.04, 17.648], [0.183, 4.097, 17.362], [1.972, 7.451, 16.042], [4.454, 1.918, 13.967], [8.504, 0.07, 19.259], [3.263, 9.684, 17.63], [10.001, 7.793, 16.435], [5.889, 5.812, 15.483]]}, "structure_after_r2SCAN": {"cell_angstrom": [10.5, 10.5, 30.0], "elements": "O Si Si Si O O O Si O O O Si Si O Si O Si Si Si O Si O O Si O O O Si Si O O O O O Si O O Si O O Si O O O O Si O O Si O O O O Si O Si O O O Si Si O O Si O O O O O O O O O O O O O O O Hf O O O Hf O O O Hf O O Hf O Hf O O O O Hf O O O Hf O O Hf O O Hf Hf Hf O O O Hf O Hf O O O O O Hf Hf Hf Hf O O O Hf Hf O O Hf O O O Hf Hf Hf O Hf O O O W O O W O O O O O W Ba O O O O O O O O Ba W O Ba Ba", "tags": "001111000001101110010001101001100011101001111100110101001111100011011110122121111112121212212111211222211221211221212212121221111222122211212221111111111111111111111111", "positions_angstrom": [[3.377, 3.662, 5.813], [4.443, 4.417, 6.797], [7.004, 6.409, 8.972], [7.417, 2.713, 11.4], [6.642, 7.545, 11.927], [2.291, 6.446, 11.588], [4.053, 10.207, 8.262], [3.452, 9.07, 7.259], [10.32, 10.194, 5.627], [0.429, 7.787, 6.91], [9.6, 4.135, 7.124], [2.768, 9.391, 11.975], [4.32, 0.159, 9.761], [0.727, 4.237, 5.169], [1.948, 4.026, 14.7], [3.43, 1.546, 10.252], [0.689, 7.149, 11.342], [1.226, 7.245, 8.258], [0.24, 4.218, 8.243], [2.919, 4.529, 13.475], [5.361, 7.169, 6.741], [0.87, 9.965, 8.082], [9.397, 2.346, 5.136], [8.118, 7.954, 11.307], [0.734, 1.033, 10.036], [4.699, 8.564, 6.355], [8.124, 1.613, 10.47], [9.644, 3.925, 5.538], [10.428, 0.563, 8.757], [1.408, 8.562, 12.12], [8.933, 10.325, 9.055], [4.219, 6.012, 6.674], [7.773, 5.666, 7.769], [6.551, 6.678, 5.749], [1.895, 1.581, 10.995], [6.065, 3.11, 10.474], [0.12, 5.502, 11.467], [0.819, 9.331, 6.581], [1.686, 2.397, 14.412], [2.749, 7.837, 8.097], [1.814, 3.294, 6.016], [8.063, 7.223, 9.852], [1.148, 2.951, 11.577], [4.146, 8.975, 12.795], [8.761, 3.656, 11.746], [3.4, 5.535, 12.218], [6.019, 4.172, 6.404], [0.948, 5.666, 8.354], [7.675, 0.136, 10.072], [5.98, 0.185, 9.894], [9.992, 1.498, 7.503], [9.578, 7.656, 11.931], [1.41, 1.772, 5.606], [4.998, 4.197, 9.826], [2.364, 9.515, 6.131], [7.235, 5.285, 6.259], [4.612, 6.407, 12.942], [10.154, 3.667, 9.602], [0.706, 7.656, 9.765], [10.299, 3.972, 11.184], [5.404, 7.906, 12.968], [4.112, 3.984, 8.322], [5.928, 7.349, 8.269], [10.37, 1.303, 5.922], [6.028, 5.433, 9.786], [2.747, 10.308, 14.72], [1.483, 3.366, 7.614], [7.909, 9.588, 11.288], [3.495, 9.499, 10.529], [6.839, 2.058, 12.74], [3.974, 4.486, 11.084], [8.346, 4.826, 5.143], [1.93, 1.639, 21.018], [3.709, 5.45, 22.829], [10.708, 0.199, 22.826], [8.846, 1.343, 20.994], [7.208, 7.977, 22.638], [7.711, 1.688, 18.746], [2.492, 2.084, 18.516], [3.281, 8.602, 20.734], [7.055, 6.757, 18.875], [10.445, 0.942, 19.101], [6.818, 9.732, 19.398], [10.709, 3.976, 24.214], [3.736, 10.513, 19.814], [8.957, 2.682, 24.586], [8.998, 3.837, 20.413], [1.958, 1.313, 23.108], [3.783, 4.169, 19.718], [5.457, 7.935, 24.594], [3.709, 3.975, 24.211], [4.216, 7.882, 19.188], [5.46, 1.312, 23.108], [6.575, 4.409, 19.873], [1.981, 6.99, 20.927], [5.069, 1.936, 18.554], [3.707, 2.724, 22.625], [6.353, 2.878, 17.187], [5.553, 1.652, 21.056], [1.962, 5.122, 24.645], [3.708, 0.197, 22.822], [8.958, 6.568, 23.125], [1.958, 2.682, 24.579], [2.986, 6.057, 18.083], [2.246, 4.099, 18.124], [8.959, 10.379, 24.642], [10.709, 5.452, 22.833], [7.233, 7.95, 20.464], [10.707, 9.232, 24.221], [1.909, 10.578, 18.673], [1.014, 4.098, 19.705], [5.458, 2.681, 24.58], [10.701, 2.728, 22.627], [8.537, 5.342, 19.145], [5.459, 5.121, 24.644], [0.284, 7.749, 20.103], [10.699, 7.979, 22.639], [8.956, 7.936, 24.6], [8.901, 9.964, 17.464], [7.207, 2.725, 22.626], [1.401, 8.478, 18.236], [8.958, 1.315, 23.111], [7.248, 2.697, 20.564], [5.46, 6.564, 23.122], [7.21, 3.974, 24.213], [1.485, 9.469, 20.439], [5.566, 6.877, 21.026], [5.94, 3.106, 15.358], [5.263, 10.47, 18.172], [3.708, 9.23, 24.217], [7.21, 5.45, 22.83], [1.96, 10.378, 24.639], [10.666, 2.586, 20.516], [5.457, 10.377, 24.64], [1.956, 7.936, 24.592], [8.96, 5.123, 24.646], [5.032, 5.724, 19.158], [3.765, 2.227, 20.266], [7.208, 9.23, 24.22], [5.416, 4.672, 17.535], [1.958, 6.565, 23.122], [7.209, 0.197, 22.826], [3.706, 7.975, 22.637], [8.874, 6.721, 20.915], [9.546, 4.174, 15.968], [8.724, 5.714, 15.504], [10.377, 10.241, 14.404], [1.28, 0.66, 14.989], [0.468, 4.677, 14.712], [6.234, 0.677, 16.661], [9.139, 9.154, 20.123], [4.831, 7.555, 16.734], [9.994, 6.605, 18.595], [3.171, 7.775, 17.266], [7.677, 0.265, 14.429], [9.075, 2.619, 15.305], [2.244, 0.517, 12.23], [1.079, 0.541, 16.745], [2.722, 4.073, 16.093], [6.178, 8.31, 14.299], [8.168, 4.096, 17.469], [0.321, 4.061, 17.239], [2.24, 7.486, 15.806], [4.479, 2.1, 13.519], [8.73, 0.15, 19.046], [3.465, 9.756, 17.397], [10.238, 7.852, 16.094], [6.05, 5.8, 15.257]]}, "run_times": ["melt and quench of 2 cells with the learned potential PET-MAD, 64 runs (168 atoms): 2,217 to 6,016 s each on 4 vCPUs (AMD EPYC, Intel Xeon).", "r²SCAN relaxation, 128 runs (168 atoms): 144 to 1,282 s each on 16 vCPUs (AMD EPYC, Intel Xeon).", "HSE06 single point, 4 runs (168 atoms): 447 to 1,241 s each on 16 vCPUs (AMD EPYC, Intel Xeon)."]}